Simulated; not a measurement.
{"film": "amorphous In–Ga–Zn oxide (In:Ga:Zn = 2:1:2)", "defect": "one H in an oxygen vacancy", "method": "Plane-wave PAW DFT in VASP 6.6.1, with the potentials In_d, Ga_d_GW, Zn, O and H, at 450 eV, in a periodic amorphous cell of about 72 metal atoms, made self-consistent at the one k-point (¼, ¼, ¼). Each run begins with a rough one in PBEsol, which in a charged cell gives a BRMIX warning, as it starts from neutral atoms. Every run is a single point at a structure that r²SCAN relaxed in our DFT code, in a cell that a learned potential had quenched. A defect's structure is a minimum from a search about one site. It needn't be the lowest there, nor its charge the stable one. The cell has one defect for about 100 O, and a uniform background cancels any charge. Its O are matched to the perfect film's by the least movement, which also names any vacant site, and a distance from the defect is from the nearest of that site and its H. r²SCAN and LAK are meta-GGAs, and HSE06 is a screened hybrid. A hyperfine coupling, as ESR or ENDOR sees it, is between the cell's one unpaired electron and a nucleus, with the atoms at rest, scalar relativity and no spin–orbit coupling. It has an isotropic (Fermi contact) part and a dipolar one, and its principal values include both. The core's polarisation is included for O, and left out for the metals. The nuclear g-factors are 5.586 for ¹H, −0.758 for ¹⁷O, 1.231 for ¹¹⁵In, 1.344 for ⁶⁹Ga and 0.350 for ⁶⁷Zn, from PySCF's table. An atom's spin is that within its own sphere, so the atoms' spins add up to less than one, and H's small sphere holds only about 37% of a neutral H atom's. The spread is the share of the atoms over which the spin lies, by the participation ratio of their spins' sizes. The pattern's standard deviation is that in field of all the ESR lines together, resolved splittings included, from the couplings of all the cell's In, Ga and H, taken as those isotopes, over all directions, at a g of 2 and in a much greater field. It isn't one line's width, and where one nucleus gives most of it, ESR may see separate lines. In, Ga and Zn count as bonded to O within 2.65, 2.35 and 2.5 Å, and to H within 2.45, 2.2 and 2.25, and H to O within 1.3. Sites with no such form, which can be most of them, give no value. Two sites that lead to one form count once, and a quantity is over those that have it in all its methods.", "film's_making": "The film is modelled by 7 cubic, periodic and stoichiometric cells of 161 atoms, with no surface and no hydrogen of their own. A learned potential cooled each from a melt, at 10 K/ps from 1,900 to 700 K, at no pressure. 1 more of this film's cells was dropped for beginning to crystallise. r²SCAN relaxed the cells to zero pressure, though a cube keeps a shear stress of about 1 GPa, and aged them: it put a vacancy (neutral, and +2) or a proton at each O, or a hydride beside each metal atom, relaxed, undid that and relaxed again, and kept any form that was over 0.04 eV lower with no O–O or metal–metal bond. A wider search can still find lower ones. A sputtered or ALD film isn't made so, and its structure may differ.", "known_errors": "Such a form is almost never the stable one, and many sites have none. Of about 2,100, 99% lay over the mean of the two neighbouring charges in HSE06, and a neutral H atom by 1.7 to 3.2 eV. In eight small radicals in r²SCAN, each element's largest principal values were on average within 3% of those of PySCF with all electrons. In another, whose spin lies in a p orbital of O, r²SCAN's isotropic part there was 50% too large, and HSE06's 4%. At a Zn with spin in its d shell, the core's term that is left out can exceed the isotropic coupling. In six defects' cells in r²SCAN, four k-points moved the largest isotropic coupling by at most 3%, though in three the gap closed, so a larger cell, which wasn't tried, might not hold the electron so. LAK's and HSE06's values are at r²SCAN's structure, and would differ at their own. No second code has repeated a film.", "lab_check": "Against the largest principal values at ten nuclei, of interstitial Zn in ZnSe, H in CaF₂, muonium in MgO and the radicals ZnH, GaO and InO, HSE06's median miss was 5%, with eight within 30%, which passes our bars of 15% and three quarters. r²SCAN's was 5%, and LAK's 6%. But the only Ga and In among them, in GaO and InO, were 46 and 68% too small in HSE06, 30 and 44% in r²SCAN, and 10 and 12% in LAK. We found no measured coupling of a vacancy, or in a film.", "summary_of": "Hyperfine couplings", "density_g/cm³": 6.03, "cells": 6, "the standard deviation of the whole ESR pattern at charge 0 (with one electron trapped on metals), in mT": {"values": 12, "how_many_of_those_are_of_a_form_that": {"is shallow in r²SCAN, and may ionise in a larger cell": 6, "is a separate and much higher structure": 2, "lies over another that a wider search found at its site": 3}, "mean": {"r²SCAN": 335.5, "LAK": 349.8, "HSE06": 355.7}, "standard_deviation": {"r²SCAN": 223.2, "LAK": 236.5, "HSE06": 235.9}}, "¹H's isotropic coupling at an H that isn't a hydroxyl's at charge 0 (with one electron trapped on metals), in MHz": {"values": 12, "how_many_of_those_are_of_a_form_that": {"is shallow in r²SCAN, and may ionise in a larger cell": 6, "is a separate and much higher structure": 2, "lies over another that a wider search found at its site": 3}, "mean": {"r²SCAN": 51, "LAK": 49, "HSE06": 45}, "standard_deviation": {"r²SCAN": 41, "LAK": 40, "HSE06": 36}, "least": {"r²SCAN": -3, "LAK": -4, "HSE06": -2}}, "¹¹⁵In's isotropic coupling at the metal with the most spin at charge 0 (with one electron trapped on metals), in MHz": {"values": 8, "how_many_of_those_are_of_a_form_that": {"is shallow in r²SCAN, and may ionise in a larger cell": 3, "lies over another that a wider search found at its site": 2, "is a separate and much higher structure": 1}, "mean": {"r²SCAN": 4352, "LAK": 4522, "HSE06": 4622}, "standard_deviation": {"r²SCAN": 1801, "LAK": 1984, "HSE06": 1883}, "mean_by_the_atom's_neighbours,_or_for_a_hydroxyl's_H_by_its_O's": {"3 O (3 values)": {"r²SCAN": 5221, "LAK": 5518, "HSE06": 5464}, "4 O (5 values)": {"r²SCAN": 3830, "LAK": 3924, "HSE06": 4116}}}, "⁶⁹Ga's isotropic coupling at the metal with the most spin at charge 0 (with one electron trapped on metals), in MHz": {"values": 4, "how_many_of_those_are_of_a_form_that": {"is shallow in r²SCAN, and may ionise in a larger cell": 3, "is a separate and much higher structure": 1, "lies over another that a wider search found at its site": 1}, "mean": {"r²SCAN": 2586, "LAK": 2819, "HSE06": 2731}, "standard_deviation": {"r²SCAN": 887, "LAK": 1012, "HSE06": 910}, "most": {"r²SCAN": 3567, "LAK": 3882, "HSE06": 3689}}}